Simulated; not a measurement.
{"formula": "Rb2USe2S2", "space_group": "Immm", "property": "electric field gradients and quadrupole couplings", "method": {"name": "r²SCAN+rVV10", "program": "dft", "known_error": "In our tests on 74 crystals, 83 quadrupole couplings of various elements lay typically 10% from the measured ones, and within 25% four times in five, though small ones can be far off."}, "notes": ["The gradients are for atoms at rest. Vzz is the tensor's principal value of largest size. A coupling is the size of eQVzz/h, for the isotope's tabulated quadrupole moment Q (Stone, IAEA, INDC(NDS)-0833, 2021).", "Spin–orbit coupling is left out, which can move the gradients at and beside U. In our tests it moved some heavy elements' by next to nothing, and Bi's in Bi₂Se₃ by over half.", "The remaining notes are on the crystal's structure and ground state.", "The ground state's two gaps alone don't show whether spin–orbit coupling has inverted the bands.", "With spin–orbit coupling a gap in r²SCAN+rVV10 is usually too narrow, unless the bands are inverted, so it needn't be nearer the real one than the gap without."], "caution": "Some of these results are doubtful; see the notes after them.", "values": {"sites": {"Rb": {"Vzz_1e21_V_per_m2": 2.19, "asymmetry": 0.49, "Vzz_axis": "along a", "isotope": "87Rb", "quadrupole_coupling_size_MHz": 7.08, "highest_NQR_line_MHz": 3.68}, "U": {"Vzz_1e21_V_per_m2": null}, "Se": {"Vzz_1e21_V_per_m2": -9.08, "asymmetry": 0.38}, "S": {"Vzz_1e21_V_per_m2": 1.46, "asymmetry": 0.89, "isotope": "33S", "quadrupole_coupling_size_MHz": 2.44, "highest_NQR_line_MHz": 1.37}}}, "structure": {"cell": {"a": 4.213, "b": 7.128, "c": 14.601}, "sites": [["Rb", "4i", 0, 0, 0.3385], ["U", "2b", 0, 0.5, 0.5], ["Se", "4g", 0, 0.2515, 0], ["S", "4j", 0.5, 0, 0.1658]], "relaxed_in": "r²SCAN+rVV10", "starting_structure": "a calculated one from the Alexandria database"}, "ground_state": {"method": "r²SCAN+rVV10", "program": "dft", "energy_above_hull_meV_per_atom": 99, "magnetic_order": "none"}, "notes_on_the_results": {"notes": ["In 10²¹ V/m², Vzz comes out as +35.6 (asymmetry 0.61) at U. That isn't given as a value, since the f shell may be partly filled, and this calculation can't be relied on for which of its orbitals are filled.", "Where the asymmetry is near 1, Vzz's sign and axis say little.", "The remaining notes are on the crystal's structure and ground state.", "At its size, the gap in r²SCAN+rVV10 is typically 20 to 40% too narrow, by our tests, and can be under half the real one."]}, "run_times": {"this_property": ["r²SCAN+rVV10 single point with electric field gradients (7 atoms, 200 k-points): 87 s on 4 vCPUs (Intel Xeon)."]}}